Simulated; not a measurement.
{"formula": "Y4IrIn3", "space_group": "P4/mmm", "property": "plasma frequency and Fermi velocity", "method": {"name": "r²SCAN", "program": "The DFT code and BoltzTraP2 26.3.1", "known_error": "In our tests on 28 metals, its plasma frequencies missed the measured ones by 13% in the median and were mostly too high, most of all in the magnets Fe and FeSn, at 1.7 and 2.6 times the measured."}, "notes": ["BoltzTraP2 interpolated the bands from 693 irreducible k-points. The sums over the Fermi surface are at 300 K, without spin–orbit coupling. The plasma frequency is Drude's, unscreened. All electrons are taken to have one mean free path λ, which isn't calculated. Correlations that make electrons heavier are left out.", "These are the figures of the magnetic order that is given, and can change much with that order."], "caution": "The crystal's structure or ground state is in some doubt; see the notes after the results.", "structure": {"cell": {"a": 3.462, "c": 16.622}, "sites": [["Y", "2g", 0, 0, 0.1001], ["Y", "2g", 0, 0, 0.3679], ["Ir", "1c", 0.5, 0.5, 0], ["In", "1d", 0.5, 0.5, 0.5], ["In", "2h", 0.5, 0.5, 0.238]], "relaxed_in": "r²SCAN", "starting_structure": "a calculated one from the Alexandria database"}, "values": {"plasma_frequency_eV": 3.77, "rms_fermi_velocity_1e5_m_per_s": 5.43, "resistivity_times_mean_free_path_1e-16_ohm_m2": 20.3, "lowest_plasma_frequency_eV": 2.6, "highest_plasma_frequency_eV": 4.23, "resistivity_times_mean_free_path_along_best_axis_1e-16_ohm_m2": 16.4, "resistivity_times_mean_free_path_along_worst_axis_1e-16_ohm_m2": 38.7, "spin_polarisation_of_current_percent": 5}, "ground_state": {"method": "r²SCAN", "program": "dft", "energy_above_hull_meV_per_atom": 39, "magnetic_order": "ferrimagnetic", "kind_of_order_is_decided_in_this_method": false}, "notes_on_the_results": {"notes": ["The plasma frequency is 4.23 eV in the ab plane and 2.60 along c, with a root mean square of 3.77.", "The resistivity times λ is 16.4 × 10⁻¹⁶ Ω m² in the ab plane and 38.7 along c, with a harmonic mean of 20.3.", "The mean plasma frequency is 2.73 eV for the majority spin and 2.59 eV for the minority spin, which add in squares. In these sums the two spins have 0.22 and 0.23 states per eV and atom, with root-mean-square velocities of 5.63 and 5.23 × 10⁵ m/s. With one relaxation time, the current's spin polarisation is 5%, in favour of the majority spin.", "The remaining notes are on the crystal's structure and ground state.", "DFT often gives a metal weak moments that the real one lacks, so this one's may not be real."]}, "run_times": {"this_property": ["r²SCAN single point with band energies, 7 runs (8 atoms, 400 k-points, spin-polarised): from 16 s (bands at 56 k-points) to 60 s (bands at 693 k-points) on 16 vCPUs (AMD EPYC), summing to 4.4 min.", "BoltzTraP2, band interpolation and Boltzmann transport, 4 runs (8 atoms): from 12 s (16 bands, 266 irreducible k-points) to 19 s (16 bands, 693 irreducible k-points) on 4 vCPUs (Intel Xeon), summing to 61 s.", "Together these used 75 vCPU-minutes."]}}